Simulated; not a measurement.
{"formula": "NaCdInCl6", "space_group": "P-31c", "property": "relaxed structure and formation energy", "method": {"name": "r²SCAN+rVV10", "program": "dft"}, "notes": ["A learned potential took the relaxation's first steps, and DFT finished it. No distortion of lower symmetry was looked for, except any that an order of spins or orbitals brings, so the crystal may be unstable against one.", "The hull is built from a list of measured and predicted phases of these elements, in the same method. Most of those were relaxed by a learned potential and then loosely by DFT, which in a few left the potential's cell as it was.", "The formation energy is relative to bcc Na, hcp Cd, fcc In and Cl₂ molecules.", "Our list of phases has no other structure of this formula, so none was compared.", "The gap of a halide in r²SCAN+rVV10 is typically 25 to 35% too narrow, by our tests."], "values": {"formation_energy_eV_per_atom": -1.611, "energy_above_hull_meV_per_atom": 0, "cohesive_energy_eV_per_atom": 3.05, "band_gap_eV": 4.1, "gap_is_direct": false, "least_direct_gap_eV": 4.14, "density_g_per_cm3": 3.41, "volume_Å3_per_atom": 25.03, "magnetic_order": "none", "dimensions_of_bonding": 3, "is_polar": false, "nearest_neighbours_Å": {"In–Cl": 2.53, "Cd–Cl": 2.62, "Na–Cl": 2.8}, "neighbours": {"Na": "6 Cl at 2.80 Å [NaCl₆ octahedron]", "Cd": "6 Cl at 2.62 Å [CdCl₆ octahedron, angles 83 to 92°]", "In": "6 Cl at 2.53 Å [InCl₆ octahedron]", "Cl": "1 In at 2.53 Å, 1 Cd at 2.62 Å and 1 Na at 2.80 Å"}, "shortest_distances_of_other_pairs_Å": {"Cd–In": 3.79}, "lowest_mixture_of_other_formulas": [{"formula": "Na3InCl6", "space_group": "P-31c", "share_of_atoms": 0.37, "formation_energy_eV_per_atom": -1.877, "structure_is_from": "the Materials Project"}, {"formula": "CdCl2", "space_group": "R-3m", "share_of_atoms": 0.333, "formation_energy_eV_per_atom": -1.429, "structure_is_from": "the Materials Project"}, {"formula": "InCl3", "space_group": "C2/m", "share_of_atoms": 0.296, "formation_energy_eV_per_atom": -1.461, "structure_is_by_analogy": true}], "energy_above_that_mixture_meV_per_atom": -6}, "structure": {"cell": {"a": 6.572, "c": 12.047}, "sites": [["Na", "2b", 0, 0, 0], ["Cd", "2c", "1/3", "2/3", 0.25], ["In", "2d", "2/3", "1/3", 0.25], ["Cl", "12i", 0.0113, 0.359, 0.6296]], "relaxed_in": "r²SCAN+rVV10", "before_relaxation": {"source": "a calculated one from the Alexandria database", "space_group": "P-31c", "cell": {"a": 6.699, "c": 12.534}, "sites": [["Na", "2b", 0, 0, 0], ["Cd", "2c", "1/3", "2/3", 0.25], ["In", "2d", "2/3", "1/3", 0.25], ["Cl", "12i", 0.0123, 0.3633, 0.6328]]}}, "notes_on_the_results": {"notes": ["Through its 6 Cl, Na shares corners with 6 Cd and 6 In. Through its 6 Cl, Cd shares edges with 3 In, and corners with 6 Na. Through its 6 Cl, In shares edges with 3 Cd, and corners with 6 Na.", "No moments survive from a start with parallel spins.", "The band gap is indirect, from a point near k = (0.36, −0.18, 0.39) to Γ. The least direct gap lies at Γ. Here k is in the reciprocal axes of the conventional cell."], "on_the_method": {"known_error": "On compounds with a large volume per atom in our tests, it missed measured formation enthalpies by 0.06 eV per atom and volumes by 1.7% on average. Its competing phases and elements may have used any of our builds. Put on one zero, their energies agreed within 0.13 meV per atom in nine of ten, but about one magnetic run in fifty ended in another state."}}, "run_times": {"relaxation_and_ground_state": ["The learned potential PET-MAD, first guess at the structure, which DFT may not use (18 atoms): 13 s on 4 vCPUs (AMD EPYC).", "r²SCAN+rVV10 single point (18 atoms, 32 k-points, spin-polarised): 19 s on 4 vCPUs (Intel Xeon).", "r²SCAN+rVV10 single point (18 atoms, 108 k-points): 5 s on 16 vCPUs (Intel Xeon).", "r²SCAN+rVV10 relaxation (18 atoms, 32 k-points, 6 steps): 18 s on 16 vCPUs (Intel Xeon).", "r²SCAN+rVV10 single point with band energies, 2 runs (18 atoms, 32 k-points): 6 s (bands at 14 k-points) and 8 s (bands at 31 k-points) on 16 vCPUs (AMD EPYC).", "r²SCAN+rVV10 single point with band energies (18 atoms, 32 k-points, bands at 11 k-points): 17 s on 4 vCPUs (Intel Xeon).", "Together these used 13 vCPU-minutes."]}}